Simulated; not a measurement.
{"step": "Ir(CH2CHCH)* → Ir* + CH2CHCH*", "face": "Ir(111)", "about": "Part of a network of reactions for the thermal atomic layer deposition of Ir on itself. The slab was cut from the crystal at rev-vdW-DF2's lattice (a = 3.859 Å), and is 11.1 Å thick, with its lowest 67% of atoms held. In rev-vdW-DF2's tests of this slab with Cl, CO and an adatom, a finer k-mesh than the energies' moved an energy of adsorption by up to 0.02 eV (1.0%), a wider cell (where the site was the same) by 0.05 eV (2.3%), and more held layers by 0.06 eV (2.9%), where the percentages are of those energies' mean size.", "method": "Plane-wave PAW DFT in our DFT code. rev-vdW-DF2 made the structures and vibrations, from starts that learned potentials proposed, and r²SCAN+rVV10, optB88-vdW and RPBE are single points on those structures. optB88-vdW is close kin to rev-vdW-DF2, so their agreement shows little, and RPBE has no dispersion, so it binds large fragments too weakly. A star marks what is adsorbed. Each fragment is alone in its cell on a clean face, where a film that grows is crowded and rough. Energies are electronic, with no zero-point energy unless they say so. The slab is Ir96, with its lowest 64 atoms held, in a cell of 1.03 nm² by 27.5 Å, with a dipole correction. Its k-mesh is 2×2 shifted for structures and 3×3 shifted for energies, which are extrapolated from a Gaussian smearing of 0.2 eV. Each energy had a search for lower electronic states. rev-vdW-DF2's also tested for a magnet, and the other methods have spin only where it found one. Wavenumbers are with the slab held still, so by the reduced mass the stretch of a bond to one of its atoms is too low, by up to about half where that atom is much the lighter. Reactants and products are each at their lowest found, and apart, from runs that aren't among those timed here. Atoms count as bonded within 1.22 times the sum of their covalent radii plus 0.1 Å, and hollows of different stacking aren't told apart.", "search": "The learned potential PET-MAD began 32 scans, and refined the lowest, which it also tried at 24 other places. Another learned potential climbed from 32 copies of the lowest tops. DFT tried 4 of the lowest paths, and a lower one may exist. Moves between sites and conformers are taken to be faster than the step. One calculator jumped between all these structures, which is the likely cause of any warning on its trajectory's energy.", "known_errors": ["Against 15 barriers of small molecules on Ru, Rh, Ir and NiAl, derived from measurements (three are those of functionals that match molecular beams, one of them RPBE), the mean absolute error was 0.41 eV (46% of the mean size) in rev-vdW-DF2, 0.50 (55%) in r²SCAN+rVV10, 0.35 (39%) in optB88-vdW and 0.16 (18%) in RPBE. On average rev-vdW-DF2 put the 7 from the gas 0.56 eV (77%) too low, the 5 splittings on the surface 0.29 eV (31%) too low and the 3 recombinations 0.28 eV (22%) too high. In rev-vdW-DF2, 29 differences between them of over 0.2 eV (0.87 on average) were 58% off, and 86% had the right sign. So rev-vdW-DF2 missed our pass mark (0.2 eV and 25%, with differences under 50% off and 85% right in sign). RPBE met it. Trends between faces are barely tested. No measured case had a halogen, a precursor or a large ligand, or was on Mo or a silicide.", "In all 26 whole reactions that were checked against tabulated enthalpies (of metal halides, carbonyls and RuO₄), all four methods put the way from the gaseous precursor to the film too far uphill, by a mean 1.6 to 1.9 eV a molecule (47% to 57% of the mean size). Their spread doesn't show this error, and how it's shared among the steps is unknown.", "A random 162 steps were searched again on PET-MAD alone, about three times as hard and from another seed. In rev-vdW-DF2 its top was over 0.1 eV lower (about 14% of a typical barrier) in 24, and that much higher in 11. Only 10 of the lower ones were converged saddles that lead to the products, and those were at most 0.5 eV lower.", "As a test of the program alone, VASP made r²SCAN+rVV10 single points on the same structures for 1099 steps of smaller fragments without spin. Its barriers differed from our DFT code's by a mean 0.004 eV (0.6% of their mean size), and by at most 0.03."], "outcome": "The top is a saddle that was converged on DFT's forces, with a negative curvature along its mode. DFT relaxations from its two sides gave the structures before and after it. Those could stop at 0.05 eV/Å, so either may be a shelf and no true minimum.", "top_above_the_reactants_eV": {"rev-vdW-DF2": 0.84, "r²SCAN+rVV10": 0.88, "optB88-vdW": 0.88, "RPBE": 1.17, "range": "0.33 eV, 35% of their mean size (0.04 eV without RPBE)"}, "reaction_energy_eV": {"rev-vdW-DF2": 0.17, "r²SCAN+rVV10": 0.16, "optB88-vdW": 0.22, "RPBE": 0.46, "range": "0.30 eV, 119% of their mean size (0.06 eV without RPBE)", "signs": "agree"}, "rates": {"about": "By transition-state theory, at kT/h over the highest in free energy of the top and the two sides, with no tunnelling, diffusion or count of equivalent paths. Where two fragments meet, a constant is per site, and is to be multiplied by both coverages. The adsorbate's atoms vibrate harmonically on a rigid slab, with imaginary modes and those under 50 cm⁻¹ raised to that, which understates the entropy of what is loosely bound.", "°C": [200, 300, 400], "forward": {"rev-vdW-DF2_zero_point_change_to_the_top_eV": -0.03, "rev-vdW-DF2_prefactor_over_the_top_at_300_°C_per_s": "1.1e+12", "log10_rate_constant_per_s": {"rev-vdW-DF2": [3.4, 4.9, 6.0], "r²SCAN+rVV10": [3.0, 4.6, 5.7], "optB88-vdW": [3.0, 4.6, 5.7], "RPBE": [0.0, 2.1, 3.6], "range": [3.4, 2.8, 2.4], "range_without_RPBE": [0.4, 0.3, 0.3]}}, "backward": {"rev-vdW-DF2_zero_point_change_to_the_top_eV": -0.01, "rev-vdW-DF2_prefactor_over_the_top_at_300_°C_per_s": "2.4e+12", "log10_rate_constant_per_s": {"rev-vdW-DF2": [5.4, 6.6, 7.5], "r²SCAN+rVV10": [4.8, 6.1, 7.1], "optB88-vdW": [5.5, 6.7, 7.5], "RPBE": [5.0, 6.3, 7.2], "range": [0.7, 0.6, 0.4], "range_without_RPBE": [0.7, 0.6, 0.4]}}}, "in_rev-vdW-DF2": {"apart": {"Ir(CH2CHCH)*": "Ir to 3 Ir; C to 1 Ir", "Ir*": "Ir to 3 Ir", "CH2CHCH*": "C to 2 Ir; C to 1 Ir (×2)"}, "along_the_path": {"before": {"eV_against_the_top_on_the_structures_mesh": -0.45, "parting_Ir1–C4_Å": 2.11, "bonded": "Ir to 3 Ir; C to 2 Ir; C to 1 Ir"}, "top": {"eV_against_the_top_on_the_structures_mesh": 0.0, "parting_Ir1–C4_Å": 2.78, "bonded": "Ir to 3 Ir; C to 2 Ir; C to 1 Ir (×2)"}, "after": {"eV_against_the_top_on_the_structures_mesh": -0.47, "parting_Ir1–C4_Å": 3.65, "bonded": "Ir to 3 Ir; C to 2 Ir; C to 1 Ir (×2)"}}, "at_the_top": {"bonds_to_the_slab_Å": {"Ir1–Ir(s)": [2.42, 2.42, 2.73], "C2–Ir(s)": [2.02, 2.21], "C4–Ir(s)": [2.27], "C6–Ir(s)": [2.12]}, "own_bonds_Å": {"C2–H3": 1.1, "C2–C4": 1.44, "C4–H5": 1.11, "C4–C6": 1.49, "C6–H7": 1.1, "C6–H8": 1.1}, "bader_charge_e": -0.34, "bader_charges_e": {"Ir1": -0.05, "C2": -0.25, "H3": 0.06, "C4": -0.08, "H5": 0.03, "C6": -0.1, "H7": 0.01, "H8": 0.04}, "work_function_eV": {"clean": 5.75, "with_it": 4.77}, "d_band_centre_of_the_bonded_atoms_when_clean_eV": -2.13, "largest_move_of_a_slab_atom_Å": 0.27, "wavenumbers_cm-1": "13 99 155 158 192 266 357 443 524 571 707 776 848 918 1027 1047 1110 1187 1301 1389 2853 2933 2938 3001", "structure_Å": "Ir1 0.00 0.00 1.91; C2 3.04 -2.30 1.72; H3 3.89 -1.87 2.28; C4 1.73 -2.14 2.28; H5 1.66 -1.47 3.16; C6 0.72 -3.23 2.15; H7 -0.24 -2.99 2.63; H8 1.11 -4.18 2.56; Ir(s) -0.96 -1.17 0.02; Ir(s) 0.56 1.40 0.02; Ir(s) 1.89 -1.09 0.27; Ir(s) 3.30 -3.48 0.10; Ir(s) 0.50 -3.51 0.07"}}, "doubts": ["Some of these results are doubtful; see the notes after them."], "notes_on_the_results": {"doubts": ["On a rigid slab the saddle has no imaginary mode, so its lowest one is left out of the rates."]}, "run_times": ["a search for a fragment's poses with the learned potential PET-MAD (104 atoms): 576 s on 16 vCPUs (AMD EPYC).", "a search for a step's saddles with the learned potential PET-MAD (104 atoms): 753 s on 16 vCPUs (AMD EPYC).", "rev-vdW-DF2 search for a saddle and its ends in our DFT code, with the learned potential PET-MAD choosing the steps, 2 runs (104 atoms): 1,013 to 1,694 s each on 16 vCPUs (AMD EPYC).", "rev-vdW-DF2 relaxation of a slab in our DFT code (96 atoms): 58 s on 16 vCPUs (AMD EPYC).", "rev-vdW-DF2 single point on a slab in our DFT code, with a search for lower electronic states, 3 runs (96 to 104 atoms): 30 to 716 s each on 16 vCPUs (AMD EPYC).", "r²SCAN+rVV10 single point on a slab in our DFT code, with a search for lower electronic states, 2 runs (96 to 104 atoms): 206 to 314 s each on 16 vCPUs (AMD EPYC).", "optB88-vdW single point on a slab in our DFT code, with a search for lower electronic states, 2 runs (96 to 104 atoms): 52 to 108 s each on 16 vCPUs (AMD EPYC).", "RPBE single point on a slab in our DFT code, with a search for lower electronic states, 2 runs (96 to 104 atoms): 39 to 72 s each on 16 vCPUs (AMD EPYC).", "searches for saddles and their ends with a learned potential, and not DFT (104 atoms): 18 s on one shared H100.", "rev-vdW-DF2 force constants of an adsorbate by finite differences in our DFT code, 2 runs (104 atoms): 727 to 820 s each on 16 vCPUs (AMD EPYC)."]}